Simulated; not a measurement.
{"formula": "Cu2NiSnO4", "space_group": "P2/m", "property": "refractive index and optical absorption", "method": {"name": "r²SCAN+U by independent particles, moved to HSE06's gap, without excitons, local fields, phonons or spin–orbit coupling", "program": "dft", "known_error": "We have no test on magnets, and in our tests on 54 other crystals with direct gaps over 1.2 eV, it missed the refractive index measured below the gap by 3% on average."}, "notes": ["The onsets share the error of HSE06's gap. In our tests on 44 magnetic insulators of 3d metals, HSE06 missed the measured gap, mostly an edge of absorption, by 0.7 eV on average, and was usually too wide.", "The remaining notes are on the crystal's structure and ground state.", "r²SCAN binds monovalent Cu in oxides too weakly against divalent Cu and the metal, by about 0.1 eV for each Cu atom in our test against measurement. So it makes Cu₂O unstable against CuO and Cu, though the real one is stable.", "In our tests on oxides of divalent Mn or Ni, the gap in r²SCAN with a U was mostly too narrow, by up to 1.8 eV.", "r²SCAN+U can choose the wrong magnetic order, or give one to a crystal that really has none."], "caution": "Some of these results are doubtful; see the notes after them.", "structure": {"cell": {"a": 5.346, "b": 3.16, "c": 6.049, "beta": 107.85}, "sites": [["Cu", "1a", 0, 0, 0], ["Cu", "1e", 0.5, 0.5, 0], ["Ni", "1f", 0, 0.5, 0.5], ["Sn", "1g", 0.5, 0, 0.5], ["O", "2m", 0.1095, 0, 0.3205], ["O", "2n", 0.3986, 0.5, 0.6823]], "relaxed_in": "r²SCAN+U (U = 2.4 eV on Ni)", "starting_structure": "a calculated one from the Materials Project"}, "values": {"refractive_index_at_long_wavelengths": 2.2, "electronic_permittivity": 4.82, "refractive_index_at_589_nm": 2.3, "refractive_index_at_589_nm_by_polarisation": {"perpendicular to the ab plane": 2.13, "along b": 2.37, "along a": 2.4}, "birefringence_at_long_wavelengths": 0.207, "birefringence_at_589_nm": 0.27, "abbe_number": null, "onset_of_direct_absorption_at_1_per_μm_eV": 3.19, "onset_above_band_gap_eV": 1.17, "onset_of_direct_absorption_at_10_per_μm_eV": 3.92, "direct_absorption_at_589_nm_per_μm": 0, "efficiency_of_an_ideal_solar_cell_0.5_μm_thick_by_direct_absorption_percent": 3.4}, "ground_state": {"method": "r²SCAN+U", "program": "dft", "energy_above_hull_meV_per_atom": 20, "magnetic_order": "antiferromagnetic"}, "notes_on_the_results": {"notes": ["Every transition is moved up by 1.08 eV, which makes the least direct gap 2.09 eV, as in HSE06. The band gap in HSE06 is 2.02 eV, and without phonons nothing is absorbed between the two.", "The transition across r²SCAN+U's least direct gap is forbidden or nearly so: its Kane energy 2|p|²/m is under 0.01 eV. The first transition at that point whose mean Kane energy is 1 eV or more lies 2.47 eV higher.", "Direct absorption that is under 1 per μm, but can still matter in a thick piece, begins at the least direct gap of 2.09 eV.", "Some polarisation reaches 1 per μm at 3.01 eV, and at 3.60 eV all of them do, a spread of 0.58 eV. The first polarisation lies at 8° from a and the last nearly perpendicular to the ab plane, 77° apart.", "Up to 9 eV, the mean ε₂, smoothed, has a peak of 7.6 at 5.2 eV.", "The mean index rises by 0.0910 from 656 to 486 nm, for an Abbe number of 14.3, which doesn't count, since the crystal absorbs at or near those wavelengths.", "Sunlight (AM1.5G) offers 14.2 mA/cm² above the band gap of 2.02 eV, of which a film 500 nm thick on a mirror, with no reflection at its front, absorbs 2.2 by direct transitions. With only the radiative loss of a perfect absorber with that gap, a film's efficiency would be 3.4%. That is as uncertain as the absorption near the edge.", "The shift exceeds the gap that it corrects, so the strength of the absorption near the edge is uncertain. Where that absorption is strong, the index is uncertain too, even at long wavelengths. In a magnet one shift for all transitions is crude, and those within an ion's own shell, which colour many such crystals, are missing."]}, "run_times": {"this_property": ["HSE06 single point with band energies, 2 runs (16 atoms, 36 k-points, spin-polarised): 52 s (bands at 7 k-points) and 61 s (bands at 1 k-point) on 16 vCPUs (AMD EPYC).", "r²SCAN+U single point with independent-particle optics, 2 runs (16 atoms, 192 k-points, spin-polarised): 25 s (1 k-point for the optics, 31 empty bands) and 11 min (55 empty bands) on 16 vCPUs (AMD EPYC).", "Together these used 3.5 vCPU-hours."]}}